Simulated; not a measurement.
{"formula": "LaCoAl4", "space_group": "Pmma", "property": "surface energy and work function", "of": {"face": "(0 0 1)", "termination": "La, with 2 Al at 0.73 Å beneath it as cut"}, "method": {"name": "r²SCAN on a slab", "program": "dft", "known_error": "In our r²SCAN tests, work functions were 0.2 eV too low on average and up to 0.7 (37 faces of 16 crystals), and five elements' mean surface energies within 21% of measurement; compounds' are untested."}, "notes": ["The slab has no spin, so any moment that Co would take up at the face is left out.", "The surface stress is rough: in our test on one face of a metal, it went from 0.8 to 1.9 N/m with the mesh and the thickness.", "The cut breaks 25.9 La–Al (3.33 Å), 6.5 Al–Al (3.20 Å) and 6.5 La–Co (3.02 Å) bonds per nm², for the two new faces together.", "The slab is bare and stoichiometric. A learned potential (PET-OMat) chose its cut and starting positions, from which r²SCAN relaxed it. A reconstruction may have been missed, and no other thickness was tried."], "values": {"surface_energy_J_per_m2": 1.18, "work_function_eV": 3.05, "tensile_surface_stress_averaged_over_directions_N_per_m": 1.1, "outer_atoms_move_out_from_slab_middle_A": {"La": -0.1}}, "structure": {"cell": {"a": 7.663, "b": 4.037, "c": 7.017}, "sites": [["La", "2e", 0.25, 0, 0.3899], ["Co", "2e", 0.25, 0, 0.8208], ["Al", "2a", 0, 0, 0], ["Al", "2f", 0.25, 0.5, 0.0449], ["Al", "4j", 0.072, 0.5, 0.7142]], "relaxed_in": "r²SCAN", "starting_structure": "a measured one from the Crystallography Open Database", "slab": {"atoms": 24, "thickness_A": 14.0, "surface_cell": {"a": 4.04, "b": 7.66, "gamma": 90.0}}}, "ground_state": {"method": "r²SCAN", "program": "dft", "energy_above_hull_meV_per_atom": 0, "magnetic_order": "none"}, "run_times": {"this_property": ["The learned potential PET-OMat, first guess at the structure, which DFT may not use (12 atoms): 9 s on 4 vCPUs (AMD EPYC).", "The learned potential PET-OMat, screening and relaxations of candidate slabs, 3 runs (at most 112 atoms): from 38 s (1 face) to 3.9 min (13 faces) on 16 vCPUs (AMD EPYC), summing to 5.3 min.", "r²SCAN relaxation in a fixed cell, 6 runs (cell with vacuum): from 19 s (24 atoms, 45 k-points, 5 steps) to 2.1 min (48 atoms, 30 k-points, 8 steps) on 16 vCPUs (AMD EPYC), summing to 5.8 min.", "r²SCAN single point, 12 runs: from 15 s (12 atoms, 1,120 k-points) to 72 s (48 atoms, 56 k-points, cell with vacuum) on 16 vCPUs, summing to 7.6 min.", "Together these used 5.0 vCPU-hours.", "These runs were for 6 cuts of its faces together."]}}